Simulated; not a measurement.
{"formula": "Sr3Fe2VO9", "space_group": "P-3m1", "property": "magnetic ground state among collinear orders", "method": {"name": "r²SCAN+U (U = 2.5 eV on Fe and 1 eV on V)", "program": "dft", "known_error": "On oxides and halides with a U in our tests, it told rightly whether a magnet has a net moment or is an antiferromagnet in 158 of 184, missed measured ordered moments by 0.3 μB on average, and gave an order to 10 of 11 that really have none. Its competing phases and elements may have used one too. Put on one zero, their energies agreed within 0.13 meV per atom in nine of ten, but about one magnetic run in fifty ended in another state."}, "notes": ["The moments are spins alone, and a site's is that within a sphere whose radius is about 0.4 of its atom's shortest bond.", "A label such as O1 counts that element's sites, in the structure's order."], "caution": "Some of these results are doubtful; see the notes after them.", "structure": {"cell": {"a": 5.469, "c": 6.717}, "sites": [["Sr", "1a", 0, 0, 0], ["Sr", "2d", "1/3", "2/3", 0.3312], ["Fe", "2d", "1/3", "2/3", 0.8363], ["V", "1b", 0, 0, 0.5], ["O", "3e", 0.5, 0, 0], ["O", "6i", 0.1624, 0.8376, 0.6606]], "relaxed_in": "r²SCAN+U (U = 2.5 eV on Fe and 1 eV on V)", "starting_structure": "a calculated one from the Alexandria database"}, "values": {"magnetic_order": "antiferromagnetic", "kind_of_order_is_decided_in_this_method": true, "net_moment_μB_per_formula_unit": 0.0, "site_moments_μB": {"Fe": [3.69, -3.69], "V": [0.06, -0.06], "O1": [0.07, -0.07, 0.0], "O2": [0.09, -0.09, 0.06, -0.06]}, "list_of_orders": [{"order": "parallel spins", "energy_meV_per_magnetic_atom": 0}, {"order": "spins opposed in none of the Fe–Fe pairs at 3.86 Å and all at 5.49 Å", "energy_meV_per_magnetic_atom": 4.5}, {"order": "the ground state's order (spins opposed in 1/6 of the Fe–Fe pairs at 3.86 Å and 1/3 at 5.49 Å)", "energy_meV_per_magnetic_atom": 12.7}, {"order": "spins opposed in 1/3 of the Fe–Fe pairs at 3.86 Å and 2/3 at 5.49 Å", "energy_meV_per_magnetic_atom": 18.5}, {"order": "spins opposed in all of the Fe–Fe pairs at 3.86 Å and none at 5.49 Å", "energy_meV_per_magnetic_atom": 180}]}, "ground_state": {"method": "r²SCAN+U", "program": "dft", "energy_above_hull_meV_per_atom": 53}, "notes_on_the_results": {"notes": ["By their coarse meshes of k-points, the list's energies can be several meV off.", "Spins are opposed in 1/6 of the Fe–Fe pairs at 3.85 Å and in 1/3 at 5.47 Å. The spins form (011) layers 3.9 Å apart, two up and two down. The pairs that O bridges at over 140° are Fe–O–Fe at 3.85 Å (180°), 1/6 opposed.", "This is the lowest state found from 13 collinear starts. The list's distances and energies, per Fe, are from rougher runs with fewer k-points, on the structure relaxed from parallel spins. With the two compared states relaxed and with the full k-points, this state lies 8.8 meV per Fe below parallel spins. The list leaves out further states, from +32 up.", "In its magnetic order, a distortion strains the crystal by up to 0.8% and shifts atoms by up to 0.06 Å, which is averaged out in the structure that is given. Before that averaging, half of Fe has 6 O at 1.93 to 2.02 Å and half has 6 O at 1.90 to 2.12 Å.", "The electrons with a U may settle in several states, and this is the lowest that a search found in this cell.", "The crystal comes out as a metal with its U, which suits insulators: a U favours moments, and an order of charges or orbitals that would open a gap can be missed."]}}